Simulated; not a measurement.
{"formula": "ZnSc2VO6", "space_group": "P1", "property": "a calculation that gave no result", "of": {"calculation": "magnetocrystalline anisotropy", "settings": {"functional": "r2SCAN", "self-consistent": false}}, "method": {"name": "magnetocrystalline anisotropy, for the crystal as relaxed in r²SCAN+U (U = 1 eV on V)", "program": "dft"}, "notes": ["The remaining notes are on the crystal's structure and ground state.", "r²SCAN+U can choose the wrong magnetic order, or give one to a crystal that really has none.", "A U can give moments to a compound with one d electron that really has none, as it does the metal SrVO₃, and VO₂, whose ions really pair."], "structure": {"cell": {"a": 5.155, "b": 5.199, "c": 5.548, "alpha": 91.34, "beta": 117.37, "gamma": 119.05}, "sites": [["Zn", "1a", 0, 0, 0], ["Sc", "1a", 0.4538, 0.2141, 0.6668], ["Sc", "1a", 0.467, 0.7329, 0.1753], ["V", "1a", 0.0479, 0.5213, 0.5556], ["O", "1a", 0.2429, 0.7928, 0.3738], ["O", "1a", 0.2501, 0.9145, 0.8585], ["O", "1a", 0.5307, 0.6151, 0.8437], ["O", "1a", 0.6171, 0.4392, 0.3787], ["O", "1a", 0.9596, 0.3259, 0.8484], ["O", "1a", 0.9642, 0.1485, 0.358]], "relaxed_in": "r²SCAN+U (U = 1 eV on V)", "starting_structure": "a calculated one from the Alexandria database"}, "ground_state": {"method": "r²SCAN+U", "program": "dft", "energy_above_hull_meV_per_atom": 45, "magnetic_order": "ferromagnetic"}, "notes_on_the_results": {"notes": ["The anisotropy is not settled, since second variation couldn't be solved, and self-consistent runs alone aren't made for an order of so low a symmetry. The finest k-mesh has 150 points, with a smearing of 0.05 eV."]}, "run_times": {"this_calculation": ["r²SCAN single point with force-theorem magnetic anisotropy, stopped by an error (10 atoms, 100 k-points, spin-polarised): 27 s on 16 vCPUs (AMD EPYC).", "r²SCAN single point (10 atoms, 100 k-points, spin-polarised): 55 s on 4 vCPUs (AMD EPYC).", "r²SCAN single point (10 atoms, 150 k-points, spin-polarised): 22 s on 16 vCPUs (AMD EPYC).", "pymatgen, Ewald sums of magnetic dipoles: 1 s on 4 vCPUs (Intel Xeon).", "Together these used 17 vCPU-minutes."]}}